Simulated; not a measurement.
{"formula": "La2Rh2AuSi3", "space_group": "Amm2", "property": "Mössbauer parameters", "of": {"nucleus": "197Au"}, "method": {"name": "r²SCAN", "program": "dft", "known_error": "Those of linear gold(I) were 11 to 38% too small, and those of square-planar gold(III) up to 1.9 mm/s off, most of all where the measured one is near zero."}, "notes": ["Spin–orbit coupling is left out, which can move the gradients at and beside Au. In our tests it moved some heavy elements' by next to nothing, and Bi's in Bi₂Se₃ by over half.", "The line was fitted to shifts from −1.47 to +2.45 mm/s, so one outside that range may be further off."], "values": {"sites": {"Au": {"isomer_shift_mm_per_s": null, "quadrupole_splitting_mm_per_s": 5.16, "Vzz_1e21_V_per_m2": 48.5, "asymmetry": 0.11, "Vzz_axis": "along b"}}}, "structure": {"cell": {"a": 4.202, "b": 4.176, "c": 17.772}, "sites": [["La", "2a", 0, 0, 0], ["La", "2b", 0.5, 0, 0.2132], ["Rh", "2a", 0, 0, 0.3572], ["Rh", "2b", 0.5, 0, 0.8568], ["Au", "2a", 0, 0, 0.6431], ["Si", "2a", 0, 0, 0.7887], ["Si", "2b", 0.5, 0, 0.4272], ["Si", "2b", 0.5, 0, 0.5662]], "relaxed_in": "r²SCAN", "starting_structure": "a guess, made by putting other elements into another crystal's structure, and relaxing or resizing it with learned potentials"}, "ground_state": {"method": "r²SCAN", "program": "dft", "energy_above_hull_meV_per_atom": 2, "magnetic_order": "none"}, "notes_on_the_results": {"notes": ["The parameters are for atoms at rest. Velocities are for the γ ray of 77.3 keV. The splitting has the sign of eQVzz, for the ground level's tabulated quadrupole moment Q of +547 mb (Stone, IAEA, INDC(NDS)-0833, 2021).", "At Au the isomer shift comes out as +5.16 mm/s.", "By Löwdin's projections in the DFT code, Au's d orbitals hold 9.52 electrons, and dxy + dx²−y² − (dxz + dyz)/2 − dz² is −0.05, with z along the axis of Vzz. These counts move charge from anions to cations, so they compare only between sites with like neighbours, and to about 0.03 electron. A positive imbalance makes Vzz more positive, but uneven p orbitals, which aren't counted, often outweigh it.", "The isomer shift is against a source in Pt, from the density at the nucleus by a straight line that is fitted to the measured shifts of 12 sites. It misses those by nearly a fifth of their range, so the shift isn't given as a value."]}, "run_times": {"this_property": ["r²SCAN single point with electric field gradients (8 atoms, 2,500 k-points): 98 s on 4 vCPUs (Intel Xeon).", "r²SCAN single point with electric field gradients on a coarser k-mesh as a check (8 atoms, 1,200 k-points): 82 s on 4 vCPUs (Intel Xeon).", "r²SCAN single point (8 atoms, 540 k-points): 41 s on 4 vCPUs (AMD EPYC).", "Together these used 15 vCPU-minutes."]}}